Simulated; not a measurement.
{"formula": "CaSb10O10S6", "space_group": "C2/c", "property": "elastic stiffness", "method": {"name": "r²SCAN, from the stresses under strains of about 1% with the atoms relaxed, at 0 K", "program": "dft", "known_error": "In our tests of r²SCAN on semiconductors and insulators without moments, the bulk modulus was typically 6% from the measured one (167 crystals), and the shear modulus 4%, mostly too high (57)."}, "notes": ["The constants are the independent ones, in Voigt's notation, with x along a and y in the plane of a and b.", "The first three moduli are a polycrystal's, as Hill's means of Reuss's and Voigt's bounds, and they give the sound speeds and the Debye temperature. The hydrostatic bulk modulus is a single crystal's, in the limit of zero pressure. The minimum conductivity is Cahill's estimate of what vibrations alone would carry in the same solid fully disordered, at high temperature, and isn't the crystal's.", "An elastically stable crystal can still have unstable vibrations.", "The values leave out spin–orbit coupling.", "The remaining notes are on the crystal's structure and ground state.", "The gap in r²SCAN is typically 20 to 30% too narrow, by our tests."], "structure": {"cell": {"a": 25.599, "b": 5.721, "c": 17.142, "beta": 117.58}, "sites": [["Ca", "4e", 0, 0.0513, 0.25], ["Sb", "8f", 0.0484, 0.4932, 0.9096], ["Sb", "8f", 0.0601, 0.056, 0.0836], ["Sb", "8f", 0.097, 0.3885, 0.7501], ["Sb", "8f", 0.1638, 0.1131, 0.4503], ["Sb", "8f", 0.2261, 0.4095, 0.1324], ["O", "8f", 0.0242, 0.1698, 0.4815], ["O", "8f", 0.0298, 0.3844, 0.1796], ["O", "8f", 0.0438, 0.1439, 0.6637], ["O", "8f", 0.0615, 0.2808, 0.8251], ["O", "8f", 0.0824, 0.2451, 0.3717], ["S", "8f", 0.1723, 0.0722, 0.3119], ["S", "8f", 0.1751, 0.2533, 0.6417], ["S", "8f", 0.2043, 0.4836, 0.9742]], "relaxed_in": "r²SCAN", "starting_structure": "a measured one from the Crystallography Open Database"}, "values": {"bulk_modulus_GPa": 27.4, "shear_modulus_GPa": 14.3, "young_modulus_GPa": 36.6, "poisson_ratio": 0.28, "elastically_stable": true, "elastic_constants_GPa": {"C11": 49.4, "C12": 15.5, "C13": 22.3, "C22": 58.4, "C23": 12.5, "C33": 40.6, "C44": 18.3, "C55": 13.7, "C66": 12.2, "C15": 6.7, "C25": -1.3, "C35": -3.1, "C46": -0.2}, "density_g_per_cm3": 4.81, "hydrostatic_bulk_modulus_GPa": 27.2, "bulk_modulus_bounds_GPa": [27.2, 27.7], "shear_modulus_bounds_GPa": [13.3, 15.4], "universal_anisotropy_index": 0.81, "bulk_over_shear_modulus": 1.92, "young_moduli_along_x_y_z_GPa": [30.5, 52.1, 27.3], "linear_compressibilities_along_x_y_z_per_TPa": [9.53, 11.2, 16.0], "longitudinal_sound_speed_km_per_s": 3.11, "transverse_sound_speed_km_per_s": 1.73, "mean_sound_speed_km_per_s": 1.92, "debye_temperature_K": 209, "minimum_lattice_thermal_conductivity_W_per_m_K": 0.49}, "measured": ["Measured: density 4.8 g/cm³ (sarabauite, directly measured, natural mineral).", "Measured: density 4.99 g/cm³ (sarabauite, X-ray density from cell).", "Measured: density 4.99 g/cm³ (sarabauite, calculated from X-ray cell)."], "ground_state": {"method": "r²SCAN", "program": "dft", "energy_above_hull_meV_per_atom": 0, "magnetic_order": "none"}, "run_times": {"this_property": ["r²SCAN relaxation in a fixed cell for the elastic constants, 9 runs (54 atoms, 24 k-points): from 40 s (4 steps) to 2.5 min (9 steps) on 16 vCPUs (AMD EPYC), summing to 16 min."]}}